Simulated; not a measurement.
{"formula": "Bi4Te5Se", "space_group": "C2/m", "property": "surface energy and work function", "of": {"face": "(1 0 0)", "termination": "BiTe2, with Bi at 2.89 Å beneath it as cut"}, "method": {"name": "r²SCAN+rVV10 on a slab", "program": "dft", "known_error": "In our r²SCAN tests, work functions were 0.2 eV too low on average and up to 0.7 (37 faces of 16 crystals), and five elements' mean surface energies within 21% of measurement; compounds' are untested."}, "notes": ["The surface stress is rough: in our test on one face of a metal, it went from 0.8 to 1.9 N/m with the mesh and the thickness.", "The cut breaks 5.3 Bi–Te (2.97 Å) bonds per nm², for the two new faces together.", "The slab is bare and stoichiometric. A learned potential (PET-OMat) chose its cut and starting positions, from which r²SCAN+rVV10 relaxed it, with its middle held. A reconstruction may have been missed, and no other thickness was tried.", "The values leave out spin–orbit coupling."], "caution": "Some of these results are doubtful; see the notes after them.", "structure": {"cell": {"a": 19.264, "b": 4.36, "c": 8.583, "beta": 103.84}, "sites": [["Bi", "4i", 0.1726, 0, 0.5785], ["Bi", "4i", 0.484, 0, 0.2442], ["Te", "2a", 0, 0, 0], ["Te", "4i", 0.3309, 0, 0.6853], ["Te", "4i", 0.3305, 0, 0.1561], ["Se", "2c", 0, 0, 0.5]], "relaxed_in": "r²SCAN+rVV10", "starting_structure": "a calculated one from the Alexandria database", "slab": {"atoms": 20, "thickness_A": 18.7, "surface_cell": {"a": 4.36, "b": 8.58, "gamma": 90.0}}}, "values": {"surface_energy_J_per_m2": 0.37, "work_function_eV": null, "tensile_surface_stress_averaged_over_directions_N_per_m": -0.1, "outer_atoms_move_out_from_slab_middle_A": {"Te": {"least": -0.11, "greatest": 0.0}, "Bi": -0.3}}, "ground_state": {"method": "r²SCAN+rVV10", "program": "dft", "energy_above_hull_meV_per_atom": 99, "magnetic_order": "none"}, "notes_on_the_results": {"notes": ["The crystal has next to no gap, but the slab has one of 0.30 eV, and its Fermi level is taken at the middle of that. So its levels are unreliable, and aren't given as values.", "The atoms of so soft a crystal can stay where the learned potential left them, with forces under the limit, so the outer atoms' moves are unsure.", "Another cut of this face gives 0.4 J/m².", "The remaining notes are on the crystal's structure and ground state.", "The ground state's bands, in r²SCAN+rVV10, touch or overlap only slightly, and that functional can close a real gap.", "Spin–orbit coupling takes the ground state's density of states at the Fermi level from 0.04 to 0.17 per eV per atom."]}, "run_times": {"this_property": ["The learned potential PET-OMat, first guess at the structure, which DFT may not use (10 atoms): 9 s on 4 vCPUs (AMD EPYC).", "The learned potential PET-OMat, screening and relaxations of candidate slabs, 3 runs (at most 112 atoms): from 52 s (1 face) to 7.4 min (17 faces) on 16 vCPUs (AMD EPYC), summing to 9.6 min.", "r²SCAN+rVV10 relaxation in a fixed cell, 4 runs (cell with vacuum): from 68 s (20 atoms, 45 k-points, 7 steps) to 2.5 min (60 atoms, 15 k-points, 8 steps) on 16 vCPUs, summing to 7.2 min.", "r²SCAN+rVV10 single point, 8 runs: from 29 s (10 atoms, 637 k-points) to 4.1 min (40 atoms, 42 k-points, cell with vacuum) on 16 vCPUs, summing to 15 min.", "r²SCAN+rVV10 single point with band energies, 4 runs (cell with vacuum): from 37 s (20 atoms, 91 k-points, bands at 26 k-points) to 3.6 min (40 atoms, 42 k-points, bands at 17 k-points) on 16 vCPUs, summing to 9.3 min.", "Together these used 11 vCPU-hours.", "These runs were for 4 cuts of its faces together."]}}